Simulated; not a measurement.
{"series": "Ions by the loss of tBu from MH3(tBu), in the gas", "what_changes": "the central atom, M", "about": "These values are gathered from the members' own records, and the series may have further members that aren't given here. A pair of members is compared in the methods that have both. The methods disagree on it if two put it in opposite orders, each by more than any stated margin, and it's otherwise too close to tell if one is within that margin. Signs are counted likewise. A percentage is null where the mean size is within the margin. Agreement between methods doesn't show that they're right.", "quantities": [{"quantity": "the threshold at 0 K of dissociative attachment, with the electron on what is lost, in eV", "methods_and_checks": ["A threshold is the least energy that an electron has to bring for the parts at rest, with no barrier or resonance calculated, and a negative one means that the step gives out energy. Single points in PySCF, in a triple-zeta basis with diffuse functions (quadruple zeta for CCSD(T)), on ωB97X-D3(BJ) structures, with a shared spin–orbit shift and, unless the value is vertical, zero-point energy. A member may never have been made. Each ion has the lowest form that any start reached. Other isomers weren't searched for, and may lie lower. Thresholds of attachment aren't checked against measurements."], "members": [{"member": "e⁻ + SiH3(tBu) → SiH3 + tBu⁻", "ωB97M-V": 3.52, "PBE0-D3(BJ)": 3.37, "r²SCAN-D4": 3.17, "B2GP-PLYP-D3(BJ)": 3.43, "CCSD(T)": 3.39}, {"member": "e⁻ + GeH3(tBu) → GeH3 + tBu⁻", "ωB97M-V": 3.07, "PBE0-D3(BJ)": 3.03, "r²SCAN-D4": 2.86, "B2GP-PLYP-D3(BJ)": 3.13, "CCSD(T)": 3.05}, {"member": "e⁻ + SnH3(tBu) → SnH3 + tBu⁻", "ωB97M-V": 2.62, "PBE0-D3(BJ)": 2.58, "r²SCAN-D4": 2.39, "B2GP-PLYP-D3(BJ)": 2.68, "CCSD(T)": 2.61}], "agreement": {"margin": 0.05, "all methods": {"on_each_member's_sign": {"agree": 3, "disagree": 0}, "on_each_pair's_order": {"agree": 3, "disagree": 0}}, "PBE0-D3(BJ) against ωB97M-V": {"on_each_member's_sign": {"agree": 3, "disagree": 0}, "on_each_pair's_order": {"agree": 3, "disagree": 0}, "mean_difference": -0.0767, "mean_absolute_difference_as_percent_of_the_mean_size": 2.5, "mean_absolute_difference_in_changes_between_members_as_percent_of_their_mean_size": 12.2}, "r²SCAN-D4 against ωB97M-V": {"on_each_member's_sign": {"agree": 3, "disagree": 0}, "on_each_pair's_order": {"agree": 3, "disagree": 0}, "mean_difference": -0.263, "mean_absolute_difference_as_percent_of_the_mean_size": 8.6, "mean_absolute_difference_in_changes_between_members_as_percent_of_their_mean_size": 15.6}, "B2GP-PLYP-D3(BJ) against ωB97M-V": {"on_each_member's_sign": {"agree": 3, "disagree": 0}, "on_each_pair's_order": {"agree": 3, "disagree": 0}, "mean_difference": 0.01, "mean_absolute_difference_as_percent_of_the_mean_size": 2.3, "mean_absolute_difference_in_changes_between_members_as_percent_of_their_mean_size": 16.7}, "CCSD(T) against ωB97M-V": {"on_each_member's_sign": {"agree": 3, "disagree": 0}, "on_each_pair's_order": {"agree": 3, "disagree": 0}, "mean_difference": -0.0533, "mean_absolute_difference_as_percent_of_the_mean_size": 1.7, "mean_absolute_difference_in_changes_between_members_as_percent_of_their_mean_size": 13.3}}}, {"quantity": "the threshold at 0 K of dissociative ionisation, in eV", "methods_and_checks": ["A threshold is the least energy that an electron has to bring for the parts at rest, with no barrier or resonance calculated, and a negative one means that the step gives out energy. Single points in PySCF, in a triple-zeta basis with diffuse functions (quadruple zeta for CCSD(T)), on ωB97X-D3(BJ) structures, with a shared spin–orbit shift and, unless the value is vertical, zero-point energy. A member may never have been made. Each ion has the lowest form that any start reached. Other isomers weren't searched for, and may lie lower. The check that follows covers only the members that are marked as within it. On 16 measured thresholds of dissociative ionisation (of halomethanes, three hydrides and three carbonyls), ωB97M-V is off by a mean of 0.25 eV (2.1%), which passes the limit of 3% that was set beforehand, as do its trends."], "members": [{"member": "e⁻ + SiH3(tBu) → SiH3⁺ + tBu + 2 e⁻", "ωB97M-V": 11.35, "PBE0-D3(BJ)": 11.34, "r²SCAN-D4": 11.28, "B2GP-PLYP-D3(BJ)": 11.31, "CCSD(T)": 11.47}, {"member": "e⁻ + GeH3(tBu) → GeH3⁺ + tBu + 2 e⁻", "ωB97M-V": 10.83, "PBE0-D3(BJ)": 10.8, "r²SCAN-D4": 10.78, "B2GP-PLYP-D3(BJ)": 10.88, "CCSD(T)": 11.01}, {"member": "e⁻ + SnH3(tBu) → SnH3⁺ + tBu + 2 e⁻", "ωB97M-V": 10.05, "PBE0-D3(BJ)": 9.97, "r²SCAN-D4": 9.91, "B2GP-PLYP-D3(BJ)": 10.1, "CCSD(T)": 10.22}], "agreement": {"margin": 0.05, "all methods": {"on_each_member's_sign": {"agree": 3, "disagree": 0}, "on_each_pair's_order": {"agree": 3, "disagree": 0}}, "PBE0-D3(BJ) against ωB97M-V": {"on_each_member's_sign": {"agree": 3, "disagree": 0}, "on_each_pair's_order": {"agree": 3, "disagree": 0}, "mean_difference": -0.04, "mean_absolute_difference_as_percent_of_the_mean_size": 0.4, "mean_absolute_difference_in_changes_between_members_as_percent_of_their_mean_size": 5.4}, "r²SCAN-D4 against ωB97M-V": {"on_each_member's_sign": {"agree": 3, "disagree": 0}, "on_each_pair's_order": {"agree": 3, "disagree": 0}, "mean_difference": -0.0867, "mean_absolute_difference_as_percent_of_the_mean_size": 0.8, "mean_absolute_difference_in_changes_between_members_as_percent_of_their_mean_size": 6.9}, "B2GP-PLYP-D3(BJ) against ωB97M-V": {"on_each_member's_sign": {"agree": 3, "disagree": 0}, "on_each_pair's_order": {"agree": 3, "disagree": 0}, "mean_difference": 0.02, "mean_absolute_difference_as_percent_of_the_mean_size": 0.4, "mean_absolute_difference_in_changes_between_members_as_percent_of_their_mean_size": 6.9}, "CCSD(T) against ωB97M-V": {"on_each_member's_sign": {"agree": 3, "disagree": 0}, "on_each_pair's_order": {"agree": 3, "disagree": 0}, "mean_difference": 0.157, "mean_absolute_difference_as_percent_of_the_mean_size": 1.5, "mean_absolute_difference_in_changes_between_members_as_percent_of_their_mean_size": 4.6}}}, {"quantity": "the threshold at 0 K of dissociative attachment, with the electron on what remains, in eV", "methods_and_checks": ["A threshold is the least energy that an electron has to bring for the parts at rest, with no barrier or resonance calculated, and a negative one means that the step gives out energy. Single points in PySCF, in a triple-zeta basis with diffuse functions (quadruple zeta for CCSD(T)), on ωB97X-D3(BJ) structures, with a shared spin–orbit shift and, unless the value is vertical, zero-point energy. A member may never have been made. Each ion has the lowest form that any start reached. Other isomers weren't searched for, and may lie lower. Thresholds of attachment aren't checked against measurements."], "members": [{"member": "e⁻ + SiH3(tBu) → SiH3⁻ + tBu", "ωB97M-V": 1.93, "PBE0-D3(BJ)": 1.81, "r²SCAN-D4": 1.67, "B2GP-PLYP-D3(BJ)": 2.05, "CCSD(T)": 2.0}, {"member": "e⁻ + GeH3(tBu) → GeH3⁻ + tBu", "ωB97M-V": 1.3, "PBE0-D3(BJ)": 1.21, "r²SCAN-D4": 1.05, "B2GP-PLYP-D3(BJ)": 1.46, "CCSD(T)": 1.43}, {"member": "e⁻ + SnH3(tBu) → SnH3⁻ + tBu", "ωB97M-V": 0.63, "PBE0-D3(BJ)": 0.51, "r²SCAN-D4": 0.32, "B2GP-PLYP-D3(BJ)": 0.72, "CCSD(T)": 0.71}], "agreement": {"margin": 0.05, "all methods": {"on_each_member's_sign": {"agree": 3, "disagree": 0}, "on_each_pair's_order": {"agree": 3, "disagree": 0}}, "PBE0-D3(BJ) against ωB97M-V": {"on_each_member's_sign": {"agree": 3, "disagree": 0}, "on_each_pair's_order": {"agree": 3, "disagree": 0}, "mean_difference": -0.11, "mean_absolute_difference_as_percent_of_the_mean_size": 8.5, "mean_absolute_difference_in_changes_between_members_as_percent_of_their_mean_size": 2.3}, "r²SCAN-D4 against ωB97M-V": {"on_each_member's_sign": {"agree": 3, "disagree": 0}, "on_each_pair's_order": {"agree": 3, "disagree": 0}, "mean_difference": -0.273, "mean_absolute_difference_as_percent_of_the_mean_size": 21.2, "mean_absolute_difference_in_changes_between_members_as_percent_of_their_mean_size": 4.6}, "B2GP-PLYP-D3(BJ) against ωB97M-V": {"on_each_member's_sign": {"agree": 3, "disagree": 0}, "on_each_pair's_order": {"agree": 3, "disagree": 0}, "mean_difference": 0.123, "mean_absolute_difference_as_percent_of_the_mean_size": 9.6, "mean_absolute_difference_in_changes_between_members_as_percent_of_their_mean_size": 5.4}, "CCSD(T) against ωB97M-V": {"on_each_member's_sign": {"agree": 3, "disagree": 0}, "on_each_pair's_order": {"agree": 3, "disagree": 0}, "mean_difference": 0.0933, "mean_absolute_difference_as_percent_of_the_mean_size": 7.3, "mean_absolute_difference_in_changes_between_members_as_percent_of_their_mean_size": 4.6}}}]}